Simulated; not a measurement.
{"defect": "Zn in place of Ga", "passivant": "H", "place": "3.5 Å into the GaN from interface 1, the Ga face, (0001), of GaN under Si₃N₄", "stack": "Si₃N₄ on the polar faces of GaN", "series": ["H beside an impurity on one Ga site of GaN (at Ga120) in a stack of Si₃N₄ on the polar faces of GaN, by the impurity"], "model": "The clean cell has 292 atoms and is 11.5 × 11.5 Å in the plane. It repeats 12 Å of GaN and 11 Å of amorphous Si₃N₄, with no vacuum. In the plane the GaN has r²SCAN's lattice constant (a = 3.184 Å). The film is one small network of about 3.0 g/cm³, which stands in for the glass. 10% of its atoms are H, which its band edges and permittivity leave out. Interface 1 has 13 Ga–N bonds to the film. Interface 2 has seven N–Si bonds to the film, with three threefold N atoms left unbonded to it. Both faces' bonding was chosen by counting electrons, to fill every bond and to offset the crystal's polarisation. In r²SCAN the highest filled level, which lies mostly on N in the film, is 0.4 eV over the channel's valence edge. The cell has one twofold N atom, five fourfold N atoms and one fivefold Si atom. The cell is one of 48 networks that were annealed by switching bonds under a model of springs, with 21 H atoms on chosen sorts of site. The learned potential PET-MAD relaxed the lowest, and r²SCAN chose among eight for a low energy, a clean gap, a small field in the channel and a usual density. The cell was aged until 47 anneals and pushes with PET-MAD proposed nothing that r²SCAN put 0.01 eV lower. r²SCAN then relaxed its atoms and its period. A real interface has many local structures, and this is only one.", "method": "Plane-wave PAW DFT in our DFT code, with waves that fade out about a cutoff of 510 eV and end at 561, the one k-point (¼, ¼, ¼) and 0.01 eV of Gaussian smearing. The meta-GGA r²SCAN and the screened hybrid HSE06 each relaxed all the atoms, at a fixed lattice. The learned potential PET-MAD, which knows no charge, relaxed 52 starts of the bare defect and 144 with the passivant, and proposed their forms. Rough neutral single points, and then the relaxed states' orbitals, suggested which charges could be stable with the Fermi level between about 0.0 and 3.5 eV on HSE06's scale below. No charge past ±4 was tried, nor past ±2 in a cell that differs from the clean one only by an O atom or an added H. r²SCAN relaxed the likeliest forms, and any that were built by rule, with the charge +1, 0 or −1 when bare and 0 with the passivant. In each charge that the bare defect or the passivated one held, it also relaxed any new form among the lowest two that another learned potential found from those forms and 32 or more distortions. For the bare and the passivated defect that search had two rounds, whose starts and forms are counted together, repeats included. The second had more and other distortions, and handed up to twice as many forms to r²SCAN. HSE06 relaxed the lowest of them, and further starts. Each charge's lowest state was then solved again with a free spin and a search for lower electronic states. A charge counts only if it stays at the defect, and its periodic images are removed by this study's own solution of Komsa and Pasquarello's model for layered dielectrics. The single points are only of the charges that HSE06 holds. So small a cell can't show a shallow level. A layer's band edges are calculated apart, in the same functional on a k-mesh, and lined up by the potential at its inner atoms. They are the bulk material's, and lack a thin layer's confinement, though a monolayer's are those of the lone sheet. A crystal's have r²SCAN's shift from spin–orbit coupling, which nothing else has, and a glass's lie in the tails of its bands. No energy has vibrations or temperature.", "known_errors": "Against 10 measured activation energies of H₂'s reaction with dangling bonds and of the H's loss, with zero-point terms, HSE06 was 0.35 eV off on average (16% of their size). That missed our marks, but beat predicting no change between like cases. The others' mean misses were: HISS 0.36 eV (17%), r²SCAN 0.39 eV (18%). At the Si and Ge of a channel, its barriers counted from H₂ in the gas were on average 0.33 eV too low (21%), and its energies to free an H atom 0.48 eV too high (18%). Some of the measured barriers count from H₂ dissolved in the oxide, which could move that first error by 0.1 eV (6%) either way. Those are all in Si, SiGe, SiC or SiO₂, and no other material's, passivant's or step's energy was checked. r²SCAN's anharmonic X–H stretches were on average 2.6% from 12 measured ones, some of them on free surfaces. That failed our check, as it did no better between like cases than predicting no change. Against 10 measured levels of dangling bonds at Si and SiC under SiO₂, HSE06 was 0.58 eV off on average (28% of the gap). That failed our check, as it did no better between like cases than predicting no change. On Si its +1/0 levels were on average 0.31 eV too low (28%), and its 0/−1 levels 0.13 eV too high (12%). On SiC those of a C adatom over a second-layer C, which may not be the measured centre, were 2.01 eV too high (62%). On the hollow site, which was tried afterwards, its +1/0 level was 0.43 eV too low (13%), and its 0/−1 level 0.92 eV too high (28%). Against 46 measured levels of main-group defects in bulk crystals, placed in the middle of such stacks' channels, HSE06 gave a value for 43, and was 0.13 eV off on average (7% of the gap). That missed our marks, but beat predicting no change between like cases. Against 24 measured levels of transition metals placed likewise, HSE06 was 0.18 eV off on average (13% of the gap). That passed our check. Against 9 measured levels in insulators, which are less surely assigned, HSE06 gave a value for 7, and was 0.54 eV off on average (8% of the insulator's calculated gap), mostly too low. That missed our marks, but beat predicting no change between like cases. Against 36 measured valence offsets at insulators, HSE06 was 0.73 eV off on average (36% of their size), mostly too low. That missed our marks, but beat predicting no change between like cases. HSE06's isotropic hyperfine couplings were a median of 22% from 9 measured ones. That missed our marks, but beat predicting no change between like cases. This stack's HSE06 barrier for holes from amorphous Si₃N₄ into GaN, at its (0001) face, is 0.10 eV (23%) over the median of 4 laboratories' measurements, which span 1.6 eV. This stack's HSE06 barrier for holes from GaN into amorphous Si₃N₄, at its (000-1) face, is 0.51 eV (11% of the latter layer's calculated gap) under the median of 2 laboratories' measurements. At the nitride's K centre (a dangling bond on Si with three N behind it), HSE06 had the neutral's spin on that Si, as measured, at 6 of 6 sites, and the measured negative U at 2 of 6 sites (with no value at 1). The mean of its two levels was 1.22 eV too low (27% of the gap). This is no independent check. A 4×4 k-mesh moved r²SCAN's formation energies of seven defects by up to 0.03 eV (about 1%) in a stack on Si that is 12 Å wide, and a Si vacancy's by 0.18 eV (about 5%) in one of 11 Å. The search for forms had one round unless the method says two, and it can miss a lower one, above all in a glass. After one round, a harder search put some charge over 0.1 eV lower in r²SCAN in 18 of 70 random defects, by 0.55 eV on average (19% of those formation energies) and up to 1.3. After two, a third round did so in 8 of 50 others, by 0.47 eV on average (23% of those formation energies) and up to 1.0. A state with fewer than two unpaired electrons had our DFT code's light search for lower electronic states, and its standard one lowered none of 180 such states. In 139 defects, VASP's r²SCAN levels on the same structures differed by 0.02 eV on average (0.8% of the first layer's HSE06 gap). In 73 cases drawn at random, a wider search from another seed found a passivated form over 0.1 eV lower in r²SCAN for 21, by up to 3.44 eV (74% of its binding energy). In 69 cases, VASP's r²SCAN binding energy on the same structures differed by 0.03 eV on average (0.5%).", "notes": ["The lone interstitial: In HSE06's charge +1 it brings the new bonds N5–Ga50 and N65–H293.", "In HSE06 the valence band of amorphous Si₃N₄ reaches into the gap of GaN, to 0.55 eV, so a level or a Fermi level under that lies in that band.", "With the passivant: No other charge was run, as no form had an orbital at the defect that could take one in that range. This cell can't show a shallow level.", "With the passivant: In charge 0 it lies 0.9 Å into the GaN from interface 1, the Ga face, (0001), of GaN under Si₃N₄."], "conventions": "Edges, levels and orbitals count from each functional's own valence edge of GaN, where that layer comes nearest to the bare defect, though a lone interstitial inside that layer counts from the edge at its own place. A built-in field makes that edge vary with depth, which moves any energy that changes the charge. A binding energy is what it takes to remove the passivant, and a reaction energy is negative where passivation gives energy off. An energy at an edge or at mid-gap has the Fermi level there in GaN, and each defect in its lowest held charge. Atoms keep their numbers in the clean stack, added ones follow those, and z runs across the layers. Each near atom is at its periodic image nearest the defect, so a bond may cross the cell's edge. An IAO charge is an atom's charge in our DFT code's intrinsic atomic orbitals.", "band_edges_eV": {"HSE06": {"GaN": {"valence": 0.0, "conduction": 3.21}, "amorphous Si₃N₄": {"valence": 0.55, "conduction": 5.0}}, "HISS": {"GaN": {"valence": 0.0, "conduction": 4.06}, "amorphous Si₃N₄": {"valence": 0.45, "conduction": 5.73}}, "TASK": {"GaN": {"valence": 0.0, "conduction": 3.11}, "amorphous Si₃N₄": {"valence": 0.64, "conduction": 5.15}}, "r²SCAN": {"GaN": {"valence": 0.0, "conduction": 2.36}, "amorphous Si₃N₄": {"valence": 0.61, "conduction": 4.16}}, "G₀W₀ from HSE06, in the bulk crystal, on HSE06's scale, with no like correction to the defect's levels": {"known_error": "G₀W₀'s edges aren't shown to be better than the hybrids'. It has no vertex terms or vibrations, its gap of Si is 1.41 eV, or 26% over the 1.12 measured at room temperature, and a start from r²SCAN made seven crystals' gaps 6 to 15% narrower.", "GaN": {"valence": -0.8, "conduction": 3.11}}}, "binding_energy_eV": {"against a free H atom": {"with both in charge 0": {"HSE06": 4.76, "HISS": 4.8}, "at the valence edge": {"HSE06": 4.76, "HISS": 4.8, "r²SCAN": 4.74}, "at mid-gap": {"HSE06": 3.7, "HISS": 3.76, "r²SCAN": 3.56}, "at the conduction edge": {"HSE06": 2.09, "HISS": 1.73, "r²SCAN": 2.38}}, "against interstitial H, as found at one place 4.9 Å into the GaN": {"at the valence edge, where HSE06 gives that the charge +1": {"HSE06": 1.05, "r²SCAN": 1.61}, "at mid-gap, where HSE06 gives that the charge +1": {"HSE06": 1.59, "r²SCAN": 1.61}, "at the conduction edge, where HSE06 gives that the charge +1": {"HSE06": 1.59, "r²SCAN": 1.61}}}, "reaction_energy_at_mid-gap_eV": {"exchanging atoms with H₂ molecules": {"HSE06": -1.43, "HISS": -1.5, "r²SCAN": -1.23}}, "effect on the gap of GaN": {"bare, it has a deep level in the gap; with the passivant, it is neutral across the gap": ["HSE06", "HISS"], "bare, it has the charge −1 across the gap, as a fixed charge or an ionised acceptor; with the passivant, it is neutral across the gap": ["r²SCAN"]}, "lowest_held_charges_as_the_Fermi_level_rises_through_that_gap": {"bare": {"HSE06": ["0", "−1"], "HISS": ["0", "−1"], "TASK": ["0", "−1"], "r²SCAN": ["−1"]}, "passivated": {"HSE06": ["0"], "HISS": ["0"], "r²SCAN": ["0"]}}, "charge_transition_levels_eV": {"bare": {"0/−1": {"HSE06": 0.54, "HISS": 0.98, "TASK": 0.02}}, "passivated": "No deep level was found."}, "agreement_of_the_functionals": {"spread_of_the_binding_energy_at_mid-gap": "0.20 eV, or 5% of HSE06's binding energy", "all_give_the_reaction_with_the_elements_one_sign": true, "all_give_one_effect_on_the_gap": false}, "bare_at_mid-gap_in_HSE06": [{"charge": "−1", "net_spin_moment_mu_B": 0, "atoms": [{"atom": "Zn293", "bonds_angstrom": {"N97": 2.015, "N105": 2.025, "N104": 2.05, "N135": 2.141}, "bond_angles_degrees": [105.9, 106.1, 109.1, 110.3, 110.7, 114.5], "iao_charge": 1.48}], "new_bonds_angstrom": {"N97–Zn293": 2.01, "N104–Zn293": 2.05, "N105–Zn293": 2.03, "N135–Zn293": 2.14}, "largest_move_of_a_host_atom_angstrom": {"within 5 Å": 0.12, "beyond": 0.07}, "included_correction_for_periodic_images_eV": 0.11}], "passivated_in_HSE06": [{"charge": "0", "net_spin_moment_mu_B": 0, "atoms": [{"atom": "Zn293", "bonds_angstrom": {"N97": 2.0, "N105": 2.01, "N104": 2.043, "N135": 2.219}, "bond_angles_degrees": [106.9, 106.9, 109.6, 110.0, 110.4, 113.0], "iao_charge": 1.48}, {"atom": "H294", "bonds_angstrom": {"N253": 1.022}, "iao_charge": 0.31}], "new_bonds_angstrom": {"N97–Zn293": 2.0, "N104–Zn293": 2.04, "N105–Zn293": 2.01, "N135–Zn293": 2.22, "N253–H294": 1.02}, "largest_move_of_a_host_atom_angstrom": {"within 5 Å": 0.17, "beyond": 0.1}, "included_correction_for_periodic_images_eV": -0.03, "near_atoms_angstrom": {"N135": [0.18, 0.53, -0.14], "Ga149": [-0.28, -1.31, 0.02], "H294": [-0.16, -0.46, 2.35], "Zn293": [0.16, 0.46, -2.35], "N253": [-0.37, -1.41, 2.04], "N104": [-0.29, -1.39, -3.09], "H156": [-1.08, 1.79, 2.88], "N240": [2.67, 0.57, 2.36], "N105": [-1.22, 1.73, -3.07], "N97": [1.98, 0.94, -3.05], "Si198": [-2.05, -1.85, 2.56], "Si211": [0.95, -2.48, 2.68], "N276": [2.51, -2.1, 2.13], "Ga106": [2.36, 2.67, -2.35], "N242": [0.3, 1.38, 4.05], "Ga114": [-0.74, 3.46, -2.44], "Si229": [2.01, 1.36, 3.65], "N262": [-1.91, -1.36, 4.24], "N275": [0.7, -2.46, 4.41]}}], "hydrogen's_vibrations_in_r²SCAN": {"charge": "0", "stretches_with_only_that_bond's_atoms_moving_per_cm": [{"bond": "N253–H294", "length_angstrom": 1.024, "with_H": {"harmonic": 3376, "anharmonic_fundamental": 3217}, "with_D": {"harmonic": 2467, "anharmonic_fundamental": 2382}}], "harmonic_modes_of_its_H_with_all_other_atoms_held_per_cm": [922, 1103, 3272], "their_zero_point_energy_eV": {"H": 0.328, "D": 0.232}}, "higher_forms_with_the_passivant": {"charge 0": {"r²SCAN": [{"eV_higher": 0.57, "net_spin_moment_mu_B": 0, "new_bonds_angstrom": {"N97–Zn293": 1.94, "N104–Zn293": 1.94, "N105–Zn293": 1.94, "N135–H294": 1.03}}, {"eV_higher": 0.87, "net_spin_moment_mu_B": 0, "new_bonds_angstrom": {"N97–Zn293": 1.96, "N104–H294": 1.01, "N105–Zn293": 1.97, "N135–Zn293": 1.96, "Zn293–H294": 1.9}}, {"eV_higher": 1.1, "net_spin_moment_mu_B": 0, "new_bonds_angstrom": {"N97–Zn293": 1.94, "N104–Zn293": 1.99, "N105–H294": 1.01, "N135–Zn293": 1.98, "Zn293–H294": 1.84}}, {"eV_higher": 1.14, "net_spin_moment_mu_B": 0, "new_bonds_angstrom": {"N97–H294": 1.02, "N104–Zn293": 2.0, "N105–Zn293": 1.95, "N135–Zn293": 1.98, "Zn293–H294": 1.82}}, {"eV_higher": 1.51, "net_spin_moment_mu_B": 0, "new_bonds_angstrom": {"N97–Zn293": 1.97, "N104–Zn293": 2.0, "N105–H294": 1.03, "N135–Zn293": 2.04}}]}}, "run_times": ["r²SCAN relaxation in our DFT code, 19 runs (292 to 293 atoms): 60 to 903 s each on 16 vCPUs (AMD EPYC, Intel Xeon).", "search of the defect's forms with the learned potential PET-MAD, 6 runs (292 to 293 atoms): 255 to 1,111 s each on 16 vCPUs (AMD EPYC, Intel Xeon).", "r²SCAN single point with a search for lower states in our DFT code, 4 runs (292 to 293 atoms): 124 to 408 s each on 16 vCPUs (AMD EPYC, Intel Xeon).", "r²SCAN rough single points on the proposed forms in our DFT code, 18 runs (292 to 293 atoms): 112 to 457 s each on 16 vCPUs (AMD EPYC, AMD EPYC 9755, AMD EPYC 9R45, Intel Xeon, Intel Xeon 6975P-C).", "r²SCAN relaxation in our DFT code, 30 runs (292 to 293 atoms): 12 to 31 s each on one H100.", "relaxations with a learned potential, and not DFT, 11 runs (292 to 293 atoms): 5 to 16 s each on one shared H100.", "r²SCAN single point with a search for lower states in our DFT code, 3 runs (292 to 293 atoms): 13 to 14 s each on one H100.", "HSE06 relaxation in our DFT code (292 atoms): 520 s on 16 vCPUs (AMD EPYC).", "HSE06 single point with a search for lower states in our DFT code (292 atoms): 599 s on 32 vCPUs (AMD EPYC).", "HSE06 relaxation in our DFT code, 7 runs (292 to 293 atoms): 17 to 45 s each on one H100.", "HSE06 single point with a search for lower states in our DFT code, 6 runs (292 to 293 atoms): 39 to 48 s each on one H100.", "HISS single point with a search for lower states in our DFT code, 3 runs (292 to 293 atoms): 53 to 63 s each on one H100.", "HISS single point with a search for lower states in our DFT code (292 atoms): 620 s on 32 vCPUs (AMD EPYC).", "TASK single point with a search for lower states in our DFT code, 2 runs (292 atoms): 13 to 19 s each on one H100.", "TASK single point with a search for lower states in our DFT code (292 atoms): 135 s on 16 vCPUs (AMD EPYC).", "r²SCAN displacements of hydrogen in our DFT code (293 atoms): 739 s on 16 vCPUs (Intel Xeon 6975P-C)."]}